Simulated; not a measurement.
{"formula": "RuIr4Ga5", "space_group": "P4/mmm", "property": "optical response and colour of a metal", "method": {"name": "r²SCAN", "program": "dft", "known_error": "In our tests on 21 metals, its reflectance near 633 nm missed the measured one by 4 percentage points in the median, but by 19 to 28 in copper, TiN and AuAl₂, and in an earlier test by 38 in VN."}, "notes": ["The spectrum is that of independent particles, without local fields or spin–orbit coupling. The free electrons' damping isn't calculated, but taken as 0.1 eV. The transitions between bands are smeared by 0.1 eV, and their lifetimes, which would smooth peaks and dips, are left out.", "A reflectance is a flat surface's at normal incidence, and the colour is that of its mirror reflection in daylight. They and ε are means over polarisations. The film is free-standing and has that mean ε, and the sunlight is AM1.5G. The sphere is far smaller than the wavelength, and a value for a range is a mean over photon energy.", "The lowest plasmon is taken as the first energy at which ε₁ rises through zero with an ε₂ under 2, or under 5 if that zero is sharp. The strongest peak of energy loss can lie far higher. Over 8 eV ε₁ often grazes zero, so the plasmon can be many eV wide, and another zero could have counted. Its energy hasn't been tested against measurement."], "values": {"unscreened_plasma_energy_of_free_electrons_eV": 4.94, "least_unscreened_plasma_energy_over_polarisations_eV": 4.58, "polarisation_of_plasmon_and_onset": "across c", "lowest_plasmon_eV": 20.11, "interband_onset_eV": null, "reflectance_percent": {"450 nm": 42, "550 nm": 44, "633 nm": 48, "650 nm": 49}, "permittivity_at_633_nm": {"ε1": 1.6, "ε2": 16}, "interband_ε2": {"0.5 eV": 48, "0.75 eV": 20, "1 eV": 18, "1.25 eV": 20, "1.5 eV": 19, "2 eV": 15, "3 eV": 14, "5 eV": 7.3}, "colour_CIELAB": {"L*": 73, "a*": 2, "b*": 2, "C*": 3}, "sunlight_absorbed_by_an_opaque_piece_percent": 46, "daylight_through_a_10_nm_film_percent": 30, "width_of_hyperbolic_range_eV": 0.0, "absorption_of_a_small_sphere_in_water_um2_per_um3": {"400 to 700 nm": 15, "700 to 1350 nm": 7.0}, "mean_interband_ε2_from_800_to_2500_nm": 22}, "structure": {"cell": {"a": 3.019, "c": 15.07}, "sites": [["Ru", "1a", 0, 0, 0], ["Ir", "2g", 0, 0, 0.2], ["Ir", "2g", 0, 0, 0.4], ["Ga", "1d", 0.5, 0.5, 0.5], ["Ga", "2h", 0.5, 0.5, 0.0945], ["Ga", "2h", 0.5, 0.5, 0.2975]], "relaxed_in": "r²SCAN", "starting_structure": "a calculated one from the Alexandria database"}, "ground_state": {"method": "r²SCAN", "program": "dft", "energy_above_hull_meV_per_atom": 19, "magnetic_order": "none"}, "notes_on_the_results": {"notes": ["The free electrons' plasma energy is 4.94 eV (5.1 across c and 4.6 along c). The plasmon is given for light polarised across c, where the crystal conducts best. That polarisation's ε₁ first rises through zero at 1.43 eV, but with an ε₂ of 21 that is too damped to count as a plasmon. The lowest zero that is sharp, or has little loss, is the plasmon at 20.11 eV.", "For light polarised across c, the ε₂ of the transitions between bands is already over 1 at 0.3 eV, the lowest energy that is looked at, so no onset is given. A clear window, in which it stays under 1 just above the plasmon, is looked for only where the plasmon lies under 5 eV.", "The absorption of a small sphere of it in water has no strong, clear peak between 0.5 and 5 eV, but rises to 53 μm² per μm³ by 5 eV. The sphere's plasmon needs ε₁ near −3.5 and a small ε₂.", "From 4.31 eV to 4.54 eV, ε₁ is negative for one polarisation and positive for another, and that is the widest of several such stretches. But to count as hyperbolic it has to be larger in size than ε₂ in both, and no such range is 0.05 eV wide. Within that stretch it comes nearest at 4.39 eV, where ε is 0.86 + 11i across c and −0.83 + 11i along c."]}, "run_times": {"this_property": ["r²SCAN single point with independent-particle optics (10 atoms, 392 k-points, 144 bands, k·p interpolation between the k-points): 1.9 min on 4 vCPUs (AMD EPYC)."]}}